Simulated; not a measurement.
{"formula": "Rb2Li4BiSb", "space_group": "Pmm2", "property": "refractive index and optical absorption", "method": {"name": "r²SCAN+rVV10 by independent particles, moved to HSE06's gap, without excitons, local fields, phonons or spin–orbit coupling", "program": "dft", "known_error": "In our tests on 54 crystals with direct gaps over 1.2 eV, it missed the refractive index measured below the gap by 3% on average, while Abbe numbers were about a quarter too high, and absorption near the edge was often only half the measured."}, "notes": ["If p, d or f levels of Bi and Sb form a band edge, spin–orbit coupling mixes them, which can brighten a weak or forbidden transition, though not one that parity forbids, and can shrink the spread between polarisations.", "The onsets share the error of HSE06's gap. In our tests on 56 compounds of Tl, Pb or Bi, HSE06 without spin–orbit coupling missed the measured gap by 0.5 eV on average, and was usually too wide.", "The remaining notes are on the crystal's structure and ground state.", "Without spin–orbit coupling, the gap in r²SCAN+rVV10 of a compound of Pb, Bi or Po can be far wider than the real one, as it is in PbTe and Bi₂Te₃.", "With spin–orbit coupling a gap in r²SCAN+rVV10 is usually too narrow, so it needn't be nearer the real one than the gap without."], "caution": "Some of these results are doubtful; see the notes after them.", "structure": {"cell": {"a": 4.821, "b": 7.353, "c": 6.734}, "sites": [["Rb", "1a", 0, 0, 0], ["Rb", "1d", 0.5, 0.5, 0.2155], ["Li", "2g", 0, 0.1893, 0.5109], ["Li", "2h", 0.5, 0.3047, 0.6962], ["Bi", "1b", 0, 0.5, 0.7677], ["Sb", "1c", 0.5, 0, 0.4484]], "relaxed_in": "r²SCAN+rVV10", "starting_structure": "a calculated one from the Open Quantum Materials Database"}, "values": {"refractive_index_at_long_wavelengths": 2.56, "electronic_permittivity": 6.58, "refractive_index_at_589_nm": 3.14, "refractive_index_at_589_nm_by_polarisation": {"along a": 2.98, "along b": 3.07, "along c": 3.35}, "birefringence_at_long_wavelengths": 0.04, "birefringence_at_589_nm": 0.376, "abbe_number": null, "onset_of_direct_absorption_at_1_per_μm_eV": 1.64, "onset_above_band_gap_eV": 0.58, "onset_of_direct_absorption_at_10_per_μm_eV": 2.36, "direct_absorption_at_589_nm_per_μm": 4.6, "efficiency_of_an_ideal_solar_cell_0.5_μm_thick_by_direct_absorption_percent": 22.2}, "ground_state": {"method": "r²SCAN+rVV10", "program": "dft", "energy_above_hull_meV_per_atom": 1, "magnetic_order": "none"}, "notes_on_the_results": {"notes": ["Every transition is moved up by 0.14 eV, which makes the least direct gap 1.07 eV, as in HSE06. That is also its band gap.", "The transition across r²SCAN+rVV10's least direct gap, at Γ, is weak: its Kane energy 2|p|²/m is 0.98 eV, as a mean over polarisations (3.0 along a, 0.00 along b and 0.00 along c). The first transition at that point whose mean Kane energy is 1 eV or more lies 0.57 eV higher.", "Direct absorption that is under 1 per μm, but can still matter in a thick piece, begins at the least direct gap of 1.07 eV.", "Some polarisation reaches 1 per μm at 1.12 eV, and at 2.00 eV all of them do, a spread of 0.87 eV. By axis, it is first reached at 1.12 eV along a, 1.64 eV along b and 2.00 eV along c.", "Up to 8 eV, the mean ε₂, smoothed by 0.1 eV, has a peak of 13 at 3.5 eV.", "Light of 589 nm lies above the direct gap, so the index there is the real part of a complex one, which we haven't tested and which can change fast with the wavelength. The mean index rises by 0.4172 from 656 to 486 nm, for an Abbe number of 5.1, which doesn't count, since the crystal absorbs at or near those wavelengths.", "Sunlight (AM1.5G) offers 45.0 mA/cm² above the band gap of 1.07 eV, of which a film 500 nm thick on a mirror, with no reflection at its front, absorbs 31.6. With only the radiative loss of a perfect absorber with that gap, a film's efficiency would be 22.2%.", "Spin–orbit coupling, which is left out, narrows the least direct gap by 0.21 eV, and may move the onsets by as much. The absorption at 589 nm could then be much stronger."]}, "run_times": {"this_property": ["HSE06 single point (8 atoms, 64 k-points): 9 s on 16 vCPUs (AMD EPYC).", "r²SCAN+rVV10 single point with independent-particle optics (8 atoms, 144 k-points, 72-point k-mesh for the optics, 73 bands, k·p interpolation between the k-points): 63 s on 4 vCPUs (Intel Xeon).", "r²SCAN+rVV10 single point with independent-particle optics (8 atoms, 144 k-points, 1 k-point for the optics, 14 empty bands): 36 s on 4 vCPUs (Intel Xeon).", "Together these used 9.0 vCPU-minutes."]}}